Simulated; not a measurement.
{"formula": "K2(OH)Br", "space_group": "P2_1/m", "property": "point defect", "of": {"defect": "Fe on K's site", "site": ["K", "2e", 0.2098, 0.25, 0.966]}, "method": {"name": "r²SCAN supercell at one k-point, searched from several starting structures in PBEsol, corrected for its size, and set against HSE06's band edges", "program": "VASP 6.6.1, with our DFT code for the band edges and the permittivity, and pydefect 0.10.1 for the correction", "known_error": "Twenty-nine levels of Ti to Cu, nearly all in tetrahedral semiconductors, were 0.2 eV from measured ones on average, but both in gaps of over 3.5 eV were 0.8 too high; formation energies were 0.5 eV off for Schottky and Frenkel pairs, nearly all in halides, and a like calculation of neutral oxygen vacancies was 0.8 eV off."}, "notes": ["Only the nearest neighbours are listed, so longer bonds may be left out.", "The remaining notes are on the crystal's structure and ground state.", "The gap in r²SCAN is typically 20 to 30% too narrow, by our tests."], "caution": "Some of these results are doubtful; see the notes after them.", "structure": {"cell": {"a": 6.71, "b": 4.248, "c": 8.47, "beta": 108.15}, "sites": [["K", "2e", 0.205, 0.25, 0.3818], ["K", "2e", 0.2098, 0.25, 0.966], ["O", "2e", 0.8135, 0.25, 0.8281], ["H", "2e", 0.6622, 0.25, 0.7887], ["Br", "2e", 0.6784, 0.25, 0.3]], "relaxed_in": "r²SCAN", "starting_structure": "a calculated one from the Materials Project"}, "values": {"stable_charges": null, "transition_levels": null, "formation_energy_with_fermi_level_at_valence_band_top_eV": null, "formation_energy_with_fermi_level_in_mid_gap_eV": null}, "ground_state": {"method": "r²SCAN", "program": "our DFT code", "energy_above_hull_meV_per_atom": 3, "magnetic_order": "none"}, "notes_on_the_results": {"notes": ["Charges from +3 to −3 were calculated, in a supercell of 50 atoms whose images lie 10.0 Å apart. There, at one mean-value k-point, away from Γ, VASP relaxed 47 defect structures with PBEsol, and then, with r²SCAN, the best at each charge that the defect held. A relaxation stops, often at its first step in the second functional, once it is predicted to gain under 4 meV more in the first or 8 meV in the second, and that gain is counted. One that runs out of steps may have up to 50 meV left. The size correction (after Kumagai and Oba) uses a static permittivity of 5.4 to 6.2 by axis. Of two sites it is on the one that is lowest at a charge of +1, by 0.32 eV in PBEsol. Its other charges were started only there, and on another site its levels may differ.", "The band edges are HSE06's, by our DFT code, 5.2 eV apart. Aligned by the mean electrostatic potential, HSE06's valence-band top lies 0.74 eV below r²SCAN's, and its conduction-band bottom 0.17 eV above r²SCAN's, whose gap is 4.26 eV with the supercell's settings. Unless it is said below, a deep level stays put while those edges move, so its depth changes by that edge's shift.", "The defect's levels aren't settled, since at a charge of +3 a run didn't finish or didn't settle.", "The study goes on without counting those runs of the defect, so none of the numbers below is settled. As the Fermi level rises through the gap, the defect's charge goes from +2 to +1, then 0. (+2/+1) lies 1.36 eV above the valence-band top and 3.81 eV below the conduction-band bottom. (+1/0) lies 4.21 eV above the valence-band top and 0.97 eV below the conduction-band bottom.", "At a charge of +1, with four unpaired electrons and 93% of the atoms' spin on one Fe, it has 3 O at 1.93 to 1.96 Å, 2 H at 2.40 to 2.44 Å and 1 Br at 2.80 Å, where K had 3 O at 2.55 to 2.78 Å, 2 H at 2.91 Å and 3 Br at 3.35 to 3.51 Å (of which 2 Br are now 3.94 to 4.14 Å away), and lies 0.8 Å off the site, and one O atom has moved 1.0 Å towards the defect's site. At a charge of 0, with three unpaired electrons and 94% of the atoms' spin on one Fe, it has 3 O at 1.91 to 2.03 Å and 2 H at 2.48 Å, where K had 3 O at 2.55 to 2.78 Å, 2 H at 2.91 Å and 3 Br at 3.35 to 3.51 Å (of which 3 Br are now 4.24 to 4.36 Å away), and lies 1.2 Å off the site, and 2 H atoms have moved 0.6 to 0.7 Å towards the defect's site. At a charge of +2, with five unpaired electrons and 85% of the atoms' spin on one Fe, it has 3 O at 1.85 to 1.89 Å, 2 H at 2.38 Å and 1 Br at 2.46 Å, where K had 3 O at 2.55 to 2.78 Å, 2 H at 2.91 Å and 3 Br at 3.35 to 3.51 Å (of which 2 Br are now 3.83 to 4.09 Å away), and lies 0.8 Å off the site, and one O atom has moved 1.2 Å towards the defect's site.", "Formation energy, not settled: 2.11 eV with the Fermi level in mid-gap (−1.84 eV at the valence-band top and 3.73 eV at the conduction-band bottom), under the conditions of growth that favour the defect most, with chemical potentials, counted from the elements at 0 K, of −0.55 eV for Fe and −0.55 eV for K, in equilibrium with H₂ gas at 1000 K and 1 bar, solid KOH from the Materials Project and solid KFeO₂ from the Materials Project. Where the energy is below zero, the defect would form until it had moved the Fermi level. These energies put the crystal 3 meV per atom above its competing phases of other formulas, which is within the functional's error, so it is taken as level with them, which narrows the chemical potentials' range or fixes them.", "At a charge of +2 the defect can capture an electron from the conduction-band bottom, which frees 3.81 eV. Its luminescence isn't settled, since its levels aren't, so these numbers are only for information. The atoms then move, by 4.8 amu^½ Å in mass-weighted distance, and give 1.33 eV to phonons, so the emission peaks at 2.48 eV. Of that relaxation, 0.50 eV is the correction for the cell's size, mostly for the ions' polarisation beyond it. The motion and its forces are only those within the cell. By the forces that set off that motion, the phonons' mean energy is 52 meV, and so the Huang–Rhys factor is 26. That makes the band 0.62 eV wide at half its height in the cold, and 0.71 eV at 300 K. The two states' parabolas cross 1.2 eV up, which is the classical barrier to capture without light. Any error in HSE06's gap passes into these energies.", "At a charge of +3 at least one starting structure didn't settle, or rearranged the whole cell, and is left out. Where Fe has a partly filled d or f shell, its levels are less sure, since r²SCAN misplaces such a shell."]}, "run_times": {"this_property": ["Our DFT code, r²SCAN single point (10 atoms, 36 k-points): 10 s on 4 vCPUs (Intel Xeon).", "Our DFT code, HSE06 single point with band energies (10 atoms, 30 k-points, bands at 3 k-points): 43 s on 16 vCPUs (Intel Xeon).", "Our DFT code, r²SCAN single point with band energies (10 atoms, 96 k-points, bands at 4 k-points): 13 s on 4 vCPUs (Intel Xeon).", "Our DFT code, r²SCAN DFPT Γ-point phonons, permittivity and Born charges with their ground state (10 atoms, 36 k-points, further k-points of its own for the field's response): 19 s on 16 vCPUs (AMD EPYC).", "pydefect, finite-size charge corrections, 49 runs: 1 to 4 s each on 4 vCPUs, summing to 1.7 min.", "Its runs, timed or not, include those on the perfect crystal, and any on an element, but not those behind its hull of competing phases."]}}